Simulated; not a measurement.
{"material": "amorphous Hf₈₃La₁₂Al₅ oxide", "family": "amorphous high-κ oxides", "design": {"base": "Hf", "second": "La", "second_percent": 12, "third": "Al", "third_percent": 5, "fourth": null, "fourth_percent": 0, "nitrogen": 0}, "nominal_atomic_percent": {"Al": 1.72, "Hf": 28.47, "La": 4.12, "O": 65.69}, "method": "One cell of this glass, which learned potentials quenched from the melt and DFT then relaxed. One cell's values scatter about the glass's. Springs kept the hot anions from pairing. So fast a quench leaves more disorder than a real glass has, and the composition may really crystallise or unmix. VASP then calculated the cells in r²SCAN+rVV10 at one k-point, without spin. A cell counts as relaxed if no force is over 0.15 eV/Å. A learned potential proposes how the ions follow a strain or a field, and directions in which it slides are pinned. That can leave one cell's modulus a fifth too high. The moduli are Voigt's averages, an upper bound. Neighbours are counted within 1.32 times the cation's usual distance to its three nearest anions, and their means are over the cations. The mean bond length averages each kind of bond's median. The formation energy is from the elements' crystals and molecules, whose runs had their own cutoff and k-meshes, with no correction. The electrons' responses are plain r²SCAN's. The spectrum is of independent electrons on a finer mesh, with the empty bands raised by HSE06's shift. Tauc's line is fitted where α is 30,000 to 200,000 per cm, and no gap is given where it ends well below the cells' lowest transitions. The index is at 633 nm, from ε∞ in a finite field, with that spectrum's dispersion.", "check_against_measurements": {"summary": "Against measurements on dense films and bulk glasses of oxides and oxynitrides, this method's mean error, and its root-mean-square error in a change, were: density 1% low and 5% (45 cases); Young's modulus 18% low and 21% (29 cases); index 1% high and 3% (34 cases); dielectric constant κ 3% low and 37% (76 cases); Tauc gap 13% low and 23% (31 cases, and 1 with no value). Over amorphous materials of all sorts, they were 1% high and 2% for 50 bond lengths, and 1% high and 13% for 53 coordination numbers. No formation energy or thermal conductivity was compared.", "properties": {"density": {"bar": "met", "least_change_taken_as_resolved": "12%"}, "Young's modulus": {"bar": "missed, with an error in a change of 21% (23% among films), against a bar of 11% and 64% for predicting no change", "least_change_taken_as_resolved": "26%"}, "refractive index": {"bar": "missed, with an error in a change of 4.1% among films, against a bar of 3.5% and 19% for predicting no change", "least_change_taken_as_resolved": "7%"}, "dielectric constant κ": {"bar": "missed, with an error in a change of 37% (45% among films), against a bar of 15% and 90% for predicting no change", "least_change_taken_as_resolved": "57%"}, "Tauc gap": {"bar": "missed, with an error in a change of 23%, against a bar of 9% and 39% for predicting no change", "least_change_taken_as_resolved": "26%"}, "mean bond length": {"bar": "missed, with an error in a change of 2.7% among films, against a bar of 2% and 22% for predicting no change", "least_change_taken_as_resolved": "4%"}, "mean coordination number": {"bar": "missed, with an error in a change of 13% (15% among films), against a bar of 10% and 69% for predicting no change", "least_change_taken_as_resolved": "17%"}}}, "atoms_in_the_cell": {"Al": 2, "Hf": 29, "La": 4, "O": 67}, "density_g_per_cm3": 9.014, "youngs_modulus_gpa": 138.24, "mean_coordination": 6.714, "mean_bond_length_angstrom": 2.159, "formation_energy_ev_per_atom": -3.729, "static_dielectric_constant": 24.141, "refractive_index": 2.09, "tauc_gap_ev": 5.512, "bulk_modulus_gpa": 127.252, "shear_modulus_gpa": 52.406, "electronic_dielectric_constant": 4.245, "hse06_gap_between_levels_at_gamma_ev": 5.177, "failures": [], "structure_from_the_learned_potential": {"cubic_cell_side_angstrom": 10.87, "positions_angstrom": {"Al": [[2.796, 3.685, 5.313], [4.226, 5.751, 7.982]], "Hf": [[0.17, 2.656, 5.564], [7.097, 0.9, 7.185], [3.488, 9.496, 1.498], [8.321, 5.184, 0.763], [6.577, 7.117, 9.087], [10.004, 2.565, 9.428], [7.968, 3.046, 4.328], [8.924, 5.038, 7.071], [8.9, 8.199, 1.19], [8.646, 8.352, 6.042], [5.58, 9.015, 6.308], [2.351, 10.817, 9.459], [7.745, 10.678, 10.366], [10.866, 10.736, 0.667], [1.026, 6.402, 1.437], [9.58, 2.54, 1.823], [1.983, 3.235, 2.506], [5.375, 4.644, 4.841], [10.03, 5.652, 3.795], [2.639, 7.64, 9.711], [2.924, 3.366, 10.414], [10.182, 7.604, 9.076], [3.916, 1.888, 7.423], [6.421, 3.742, 9.484], [8.314, 10.672, 3.567], [0.223, 9.115, 3.583], [1.378, 4.596, 7.822], [0.593, 10.135, 6.996], [6.518, 7.948, 3.334]], "La": [[4.765, 5.978, 1.253], [5.625, 1.954, 1.576], [2.528, 7.006, 5.291], [3.361, 0.073, 4.543]], "O": [[8.748, 8.359, 3.34], [3.646, 9.358, 10.174], [7.179, 4.391, 5.76], [0.816, 6.824, 10.299], [10.604, 5.927, 7.979], [5.936, 5.217, 8.169], [7.327, 6.838, 1.794], [2.346, 4.839, 0.953], [5.098, 0.222, 6.681], [4.845, 3.82, 10.794], [9.654, 9.84, 5.054], [9.846, 6.333, 1.791], [0.455, 0.782, 9.541], [7.861, 1.586, 2.691], [6.136, 3.397, 3.489], [1.953, 10.621, 0.586], [9.287, 1.221, 0.255], [4.348, 2.777, 5.622], [6.196, 0.898, 10.531], [2.093, 2.827, 6.83], [3.971, 5.346, 6.173], [2.465, 6.506, 7.906], [9.522, 6.632, 5.515], [10.399, 3.432, 7.462], [5.114, 7.688, 7.684], [8.425, 1.049, 8.694], [8.883, 6.86, 10.405], [6.659, 5.667, 10.517], [9.86, 3.858, 0.218], [0.767, 7.063, 3.565], [9.568, 4.174, 5.247], [4.327, 6.565, 9.784], [3.352, 4.392, 3.724], [7.831, 9.956, 1.525], [9.956, 8.896, 7.532], [9.658, 9.405, 10.414], [2.525, 0.173, 7.362], [8.208, 6.952, 7.819], [10.225, 10.732, 2.625], [3.397, 4.179, 8.532], [0.08, 8.594, 1.534], [5.054, 8.319, 2.001], [3.436, 1.621, 9.425], [6.823, 7.655, 5.414], [7.369, 9.762, 7.041], [9.944, 2.235, 3.887], [5.861, 2.342, 8.036], [5.408, 6.251, 3.673], [1.872, 2.304, 4.342], [3.24, 2.354, 1.29], [0.547, 4.628, 2.767], [6.586, 9.876, 4.175], [8.67, 4.333, 2.749], [7.368, 3.404, 0.508], [0.605, 1.99, 1.554], [6.972, 8.87, 9.916], [2.135, 9.575, 3.058], [8.368, 3.939, 8.759], [7.796, 1.331, 5.403], [4.339, 0.111, 2.527], [2.719, 7.508, 1.036], [10.759, 0.965, 6.441], [1.329, 9.035, 8.771], [1.299, 9.144, 5.456], [1.302, 4.779, 5.656], [4.067, 8.769, 5.076], [1.037, 3.511, 9.514]]}}, "structure_relaxed_by_dft": {"cubic_cell_side_angstrom": 10.81, "positions_angstrom": {"Al": [[2.751, 3.678, 5.247], [4.216, 5.699, 7.953]], "Hf": [[0.156, 2.618, 5.543], [7.074, 0.907, 7.141], [3.463, 9.433, 1.456], [8.277, 5.203, 0.838], [6.512, 7.035, 9.105], [9.991, 2.576, 9.374], [7.903, 3.06, 4.293], [8.84, 5.004, 7.072], [8.835, 8.206, 1.264], [8.598, 8.302, 5.984], [5.557, 8.968, 6.363], [2.317, 10.734, 9.348], [7.72, 10.646, 10.278], [0.009, 10.726, 0.678], [0.978, 6.32, 1.389], [9.495, 2.578, 1.79], [1.966, 3.17, 2.462], [5.324, 4.603, 4.836], [10.09, 5.544, 3.861], [2.609, 7.577, 9.654], [2.92, 3.313, 10.335], [10.067, 7.568, 9.044], [3.895, 1.9, 7.366], [6.424, 3.613, 9.505], [8.332, 10.685, 3.622], [0.257, 9.026, 3.569], [1.368, 4.611, 7.745], [0.569, 10.018, 6.88], [6.396, 7.959, 3.38]], "La": [[4.705, 5.889, 1.304], [5.612, 1.926, 1.575], [2.714, 6.957, 5.044], [3.379, 0.097, 4.51]], "O": [[8.691, 8.424, 3.396], [3.627, 9.295, 10.083], [7.101, 4.37, 5.749], [0.768, 6.771, 10.227], [10.524, 5.901, 7.941], [5.916, 5.143, 8.181], [7.259, 6.814, 1.91], [2.349, 4.781, 0.915], [5.074, 0.214, 6.676], [4.838, 3.763, 10.775], [9.741, 9.783, 5.1], [9.769, 6.345, 1.887], [0.466, 0.813, 9.501], [7.796, 1.608, 2.688], [6.084, 3.486, 3.393], [1.949, 10.553, 0.547], [9.225, 1.247, 0.238], [4.304, 2.715, 5.495], [6.293, 1.166, 10.325], [2.072, 2.85, 6.761], [3.853, 5.2, 6.152], [2.457, 6.45, 7.883], [9.469, 6.578, 5.491], [10.336, 3.421, 7.428], [5.031, 7.552, 7.627], [8.437, 1.038, 8.597], [8.758, 6.887, 10.415], [6.612, 5.599, 10.537], [9.849, 3.922, 0.228], [0.836, 6.977, 3.518], [9.471, 4.101, 5.263], [4.316, 6.516, 9.769], [3.282, 4.399, 3.66], [7.751, 9.96, 1.502], [9.877, 8.826, 7.494], [9.569, 9.388, 10.364], [2.497, 0.179, 7.261], [8.146, 6.909, 7.815], [10.185, 10.653, 2.635], [3.398, 4.125, 8.48], [0.077, 8.545, 1.519], [5.001, 8.245, 1.967], [3.438, 1.578, 9.345], [6.765, 7.596, 5.427], [7.358, 9.716, 6.983], [9.867, 2.193, 3.854], [5.842, 2.374, 7.912], [5.172, 6.3, 3.775], [1.852, 2.257, 4.295], [3.227, 2.281, 1.266], [0.507, 4.525, 2.643], [6.603, 9.863, 4.212], [8.642, 4.34, 2.796], [7.412, 3.383, 0.614], [0.577, 1.94, 1.502], [6.85, 8.895, 9.761], [2.152, 9.513, 3.022], [8.333, 3.914, 8.765], [7.79, 1.329, 5.366], [4.358, 0.092, 2.479], [2.67, 7.446, 1.032], [10.706, 0.96, 6.457], [1.308, 8.967, 8.686], [1.401, 9.028, 5.393], [1.19, 4.747, 5.512], [4.193, 8.746, 4.963], [1.05, 3.527, 9.442]]}}, "run_times": ["melt and quench on the learned potential PET-MAD-S 1.6 (with VASP's single points, to correct its pressure), 6 runs (99 to 102 atoms): 7,175 to 9,389 s each on 4 vCPUs (AMD EPYC, Intel Xeon).", "r²SCAN+rVV10 relaxation in VASP, 6 runs (99 to 102 atoms): 405 to 2,975 s each on 16 vCPUs (AMD EPYC, Intel Xeon).", "r²SCAN response to a field in VASP, 4 runs (99 to 102 atoms): 2,500 to 3,581 s each on 16 vCPUs (AMD EPYC).", "r²SCAN+rVV10 force constants in VASP, 4 runs (99 to 102 atoms): 1,033 to 2,432 s each on 16 vCPUs (AMD EPYC).", "r²SCAN+rVV10 elastic constants in VASP, 6 runs (99 to 102 atoms): 1,447 to 4,260 s each on 16 vCPUs (AMD EPYC, Intel Xeon).", "HSE06 levels in VASP, 4 runs (99 to 102 atoms): 235 to 477 s each on 16 vCPUs (AMD EPYC, Intel Xeon).", "r²SCAN optical spectrum in VASP, 4 runs (99 to 102 atoms): 924 to 1,532 s each on 16 vCPUs (AMD EPYC)."]}